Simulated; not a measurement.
{"formula": "Pd2P2O7", "space_group": "C2/c", "property": "quasiparticle band gap", "method": {"name": "G₀W₀ from r²SCAN, without phonons or spin–orbit coupling, but for the values that name the coupling", "program": "dft", "known_error": "In our tests on nine compounds of Fe, Co, Ni, Ru or Pt without moments, whose gaps are under 3 eV, G₀W₀ from r²SCAN missed the measured gap by 0.25 eV on average, and was usually too wide."}, "notes": ["For the gap with spin–orbit coupling, each band edge is moved as the coupling moves it in r²SCAN.", "Excitons absorb light below this gap: by some tens of meV in a covalent semiconductor, by up to several tenths of an eV in an oxide, and by 1 to 4 eV where molecular ions or separate groups, such as NO₂⁻ or VO₄³⁻, hold them.", "The DFT code gives the quasiparticle levels, and our own scripts extrapolate them in plane waves and k-points and interpolate them onto a denser mesh of k-points.", "Coordinates of k are in the reciprocal axes of the conventional cell."], "caution": "Some of these results are doubtful; see the notes after them.", "structure": {"cell": {"a": 13.193, "b": 5.321, "c": 8.016, "beta": 97.72}, "sites": [["Pd", "4a", 0, 0, 0], ["Pd", "4c", 0.25, 0.25, 0], ["P", "8f", 0.1094, 0.3758, 0.2686], ["O", "4e", 0, 0.5136, 0.25], ["O", "8f", 0.1116, 0.2509, 0.0917], ["O", "8f", 0.1129, 0.1894, 0.4113], ["O", "8f", 0.1902, 0.424, 0.788]], "relaxed_in": "r²SCAN", "starting_structure": "a calculated one from the Materials Project"}, "values": {"band_gap_eV": 2.96, "gap_type": "indirect", "valence_top_at": "zone-boundary point k = (1, 0, 0)", "conduction_bottom_at": "near k = (0.54, 0, −0.33)", "least_direct_gap_eV": 3.03, "least_direct_gap_at": "near k = (0.61, 0, −0.3)", "numerical_error_eV": 0.06, "quasiparticle_weight_at_valence_top": 0.68, "quasiparticle_weight_at_conduction_bottom": 0.71, "gap_between_the_same_states_in_r²SCAN_eV": 1.18, "gap_between_the_same_states_with_bare_exchange_eV": 12.0, "band_gap_with_spin_orbit_eV": 2.93, "least_direct_gap_with_spin_orbit_eV": 2.99}, "ground_state": {"method": "r²SCAN", "program": "dft", "energy_above_hull_meV_per_atom": 0, "band_gap_eV": 1.17, "magnetic_order": "none"}, "notes_on_the_results": {"notes": ["In r²SCAN the valence-band top is at a point near k = (1, 0.34, 0), where G₀W₀'s band is too near its own top to tell which is higher.", "On 30 k-points, with the screening and the empty bands cut off at 100 eV, G₀W₀'s gap is an unconverged 2.89 eV. Extrapolating the mesh, from 12 and 30 points, changes that by 0.00 eV. Extrapolating the basis, by runs with harder PAW files and cutoffs of up to 260 eV on a coarser mesh, and by a remainder that is fitted to higher cutoffs in small cells, changes it by +0.07 eV. An edge lies between the mesh's points, where the correction is interpolated. The numerical error is about ±0.06 eV, mostly from the basis.", "G₀W₀ more than doubles r²SCAN's gap, so it depends more than usual on that start. In our tests on 14 such crystals, a start from HSE06 gave 0.1 to 1.3 eV more, with a median of 0.45.", "The remaining notes are on the crystal's structure and ground state.", "Learned potentials relaxed some other structures of this formula and put them higher, and DFT didn't calculate them, so one may still be lower."]}, "run_times": {"this_property": ["G₀W₀@r²SCAN quasiparticle energies with their ground state, 3 runs (22 atoms): from 18 s (4 k-points, 721 bands, 100 eV screening cutoff) to 41 s (12 k-points, 721 bands, 100 eV screening cutoff) on 4 vCPUs (AMD EPYC), summing to 94 s.", "G₀W₀@r²SCAN quasiparticle energies with their ground state, 3 runs (22 atoms): from 22 s (4 k-points, 1,430 bands, 165 eV screening cutoff) to 68 s (4 k-points, 2,742 bands, 260 eV screening cutoff) on 16 vCPUs (AMD EPYC), summing to 2.0 min.", "r²SCAN single point with band energies, 2 runs (22 atoms, 36 k-points): 11 s (bands at 2 k-points) and 14 s (bands at 10 k-points) on 4 vCPUs (AMD EPYC).", "r²SCAN+SOC single point with band energies (22 atoms, 36 k-points, with a search for the band edges over many further k-points): 20 s on 16 vCPUs (AMD EPYC).", "Together these used 45 vCPU-minutes."]}}